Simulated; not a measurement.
{"formula": "YRu2Ga3", "space_group": "Cmcm", "property": "optical response and colour of a metal", "method": {"name": "r²SCAN", "program": "dft", "known_error": "In our tests on 21 metals, its reflectance near 633 nm missed the measured one by 4 percentage points in the median, but by 19 to 28 in copper, TiN and AuAl₂, and in an earlier test by 38 in VN."}, "notes": ["The spectrum is that of independent particles, without local fields or spin–orbit coupling. The free electrons' damping isn't calculated, but taken as 0.1 eV. The transitions between bands are smeared by 0.1 eV, and their lifetimes, which would smooth peaks and dips, are left out.", "A reflectance is a flat surface's at normal incidence, and the colour is that of its mirror reflection in daylight. They and ε are means over polarisations. The film is free-standing and has that mean ε, and the sunlight is AM1.5G. The sphere is far smaller than the wavelength, and a value for a range is a mean over photon energy. The dip is the lowest clear local minimum from 390 to 750 nm, and its place is only rough.", "The lowest plasmon is taken as the first energy at which ε₁ rises through zero with an ε₂ under 2, or under 5 if that zero is sharp. The strongest peak of energy loss can lie far higher. Over 8 eV ε₁ often grazes zero, so the plasmon can be many eV wide, and another zero could have counted. Its energy hasn't been tested against measurement."], "structure": {"cell": {"a": 9.259, "b": 7.761, "c": 5.773}, "sites": [["Y", "4c", 0, 0.1426, 0.25], ["Ru", "8e", 0.2812, 0, 0], ["Ga", "4c", 0, 0.521, 0.25], ["Ga", "8g", 0.1747, 0.7763, 0.25]], "relaxed_in": "r²SCAN", "starting_structure": "a calculated one from the Alexandria database"}, "values": {"unscreened_plasma_energy_of_free_electrons_eV": 3.7, "least_unscreened_plasma_energy_over_polarisations_eV": 3.09, "polarisation_of_plasmon_and_onset": "along c", "lowest_plasmon_eV": 17.01, "interband_onset_eV": null, "reflectance_percent": {"450 nm": 42, "550 nm": 51, "633 nm": 57, "650 nm": 58}, "permittivity_at_633_nm": {"ε1": -6.4, "ε2": 17}, "dip_in_reflectance": {"wavelength_nm": 400, "reflectance_percent": 33}, "interband_ε2": {"0.5 eV": 79, "0.75 eV": 45, "1 eV": 32, "1.25 eV": 27, "1.5 eV": 21, "2 eV": 16, "3 eV": 7.2, "5 eV": 8.3}, "plasmonic_quality_−ε1/ε2_at_633_nm": 0.37, "colour_CIELAB": {"L*": 77, "a*": 2, "b*": 11, "C*": 11}, "sunlight_absorbed_by_an_opaque_piece_percent": 42, "daylight_through_a_10_nm_film_percent": 34, "width_of_hyperbolic_range_eV": 0.0, "absorption_of_a_small_sphere_in_water_um2_per_um3": {"400 to 700 nm": 23, "700 to 1350 nm": 5.9}, "mean_interband_ε2_from_800_to_2500_nm": 37}, "ground_state": {"method": "r²SCAN", "program": "dft", "energy_above_hull_meV_per_atom": 43, "magnetic_order": "none"}, "notes_on_the_results": {"notes": ["The free electrons' plasma energy is 3.70 eV (3.1 along a, 3.6 along b and 4.3 along c). The plasmon is given for light polarised along c, where the crystal conducts best. That polarisation's ε₁ first rises through zero at 2.16 eV, but with an ε₂ of 7.4 that is too damped to count as a plasmon. The lowest zero that is sharp, or has little loss, is the plasmon at 17.01 eV.", "Up to 8 eV, the mean ε₂ of the transitions between bands has a local peak of 9.6 at 3.6 eV. For light polarised along c, the ε₂ of the transitions between bands is already over 1 at 0.3 eV, the lowest energy that is looked at, so no onset is given. A clear window, in which it stays under 1 just above the plasmon, is looked for only where the plasmon lies under 5 eV.", "At 633 nm, by axis, ε is −10 + 30i along a, −6.8 + 14i along b and −2.3 + 8.4i along c. Depending on the polarisation, it reflects 66% along a, 60% along b and 46% along c, a contrast of 21 points by the unrounded values.", "Between 0.5 and 5 eV, a small sphere of it in water absorbs with its most prominent peak at 2.92 eV, where its cross-section for each volume is 32 μm² per μm³ and ε is −1.2 + 7.6i for the polarisation that absorbs most. By 5 eV that cross-section has risen further, to 48. The sphere's plasmon needs ε₁ near −3.5 and a small ε₂.", "From 2.16 eV to 3.03 eV, ε₁ is negative for one polarisation and positive for another, and that is the widest of several such stretches. But to count as hyperbolic it has to be larger in size than ε₂ in both, and no such range is 0.05 eV wide. Within that stretch it comes nearest at 2.50 eV, where ε is −4.1 + 11i along a, −3.8 + 11i along b and 2.7 + 7.3i along c."]}, "run_times": {"this_property": ["r²SCAN single point with independent-particle optics (12 atoms, 288 k-points, 177 bands, k·p interpolation between the k-points): 3.3 min on 4 vCPUs (AMD EPYC)."]}}